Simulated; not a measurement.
{"property": "migration barrier, by several methods", "host": "SiC", "host_structure": "4H", "defect": "interstitial Cl", "charge": 1, "unpaired_electrons": 0, "definition": "The highest point of the lowest path that was found on which the guest can travel without end in at least one direction, counted from the defect's lowest form (a form is a relaxed local minimum), at a fixed charge and spin. As for diffusion in equilibrium, the path needn't pass through that form, though a guest that starts there has to get out of it first. The guest may take a host atom's site while that atom stays beside it (within 3.3 Å for the lowest form, unless the path has a lower one, and about 4.7 Å on the way, or 0.3 Å more in the larger cell). It leaves out the energy to form the defect, and any trapping at others. That path is r²SCAN's, for travel within the (0 0 1) plane. A rough first look in r²SCAN tried the charges +1 and −1. This one was taken as the lowest of those over part of the gap. It needn't be the stable one at a given Fermi level.", "in_every_method": "The structures are r²SCAN's, in fixed supercells on the host's r²SCAN lattice, and the other methods' values are at those. A method shares the doubts of those that it builds on. There is no zero-point, thermal or spin–orbit term, and the two functionals have no added dispersion term. The values are for supercells with no spin polarisation, and a state with opposite moments on two parts of the defect can be lower. A charged cell has a uniform background, and no correction, which would nearly cancel in a barrier.", "check_against_measurements": "Only the two functionals were set against measurements of anything like this defect. The search can miss a lower form or path, which no later method would mend, and a measured barrier can include trapping or be along a harder direction.", "methods": [{"method": "r²SCAN", "program": "dft", "how": "Plane-wave PAW DFT, on the host's r²SCAN lattice, with the supercell fixed and all atoms free. Forms were relaxed from many starts and joined by climbing-image elastic bands, in r²SCAN at 420 eV, in 96 sites with one mean-value k-point. The search then went on from its low forms and hops in 400 sites with one mean-value k-point. In all it took 96 relaxations and 85 bands in r²SCAN. r²SCAN's barrier is from single points on the deciding structures, at 520 eV with 2×2×2 k-points. Those runs were made earlier, and aren't among the times below.", "known_error": "It missed 10 loosely measured barriers of interstitials, most in nitrides, by 0.43 eV on average (at worst 1.15 too low).", "barrier_eV": 1.97}, {"method": "HSE06", "program": "dft", "how": "r²SCAN's value, plus the change from r²SCAN to HSE06 in self-consistent single points, in 96 sites at 520 eV with one mean-value k-point.", "known_error": "With its own structures it did about as well as r²SCAN on those.", "barrier_eV": 2.1}, {"method": "RPA+ on r²SCAN's orbitals", "program": "dft", "how": "r²SCAN's value, plus the change from r²SCAN to exact exchange with random-phase correlation and a local short-range correction, evaluated once on r²SCAN's orbitals. That is for the whole cell of 96 sites at 500 eV, without the cores' correlation, at the one k-point (½, ½, 0).", "known_error": "It wasn't checked on this sort of defect, and was no nearer than r²SCAN to other guests' measured barriers. Another k-point moved its change by up to 0.24 eV in a test with a small gap, and by 0.03 or less in four others.", "barrier_eV": 2.05, "each_run_with_its_scf": ["9.9 minutes on 32 vCPUs, with 17 GiB", "10.2 minutes on 32 vCPUs, with 17 GiB"]}, {"method": "RPA+ on HSE06's orbitals", "program": "dft", "how": "HSE06's value, plus the change from HSE06 to exact exchange with random-phase correlation and a local short-range correction, evaluated once on HSE06's orbitals. That is for the whole cell of 96 sites at 500 eV, without the cores' correlation, at the one k-point (½, ½, 0).", "known_error": "It wasn't checked on this sort of defect, and was no nearer than r²SCAN to other guests' measured barriers. Other k-points moved its change by up to 0.05 eV in five hops in Si and Ge.", "barrier_eV": 2.06, "each_run_with_its_scf": ["10.9 minutes on 32 vCPUs, with 22 GiB", "11.9 minutes on 32 vCPUs, with 21 GiB"]}, {"method": "CCSD(T) embedded in RPA+", "program": "dft", "how": "The value in RPA+ on HSE06's orbitals, plus the change when coupled cluster with singles, doubles and perturbative triples replaces it for 62 electrons on and around 1 Cl, 10 Si and 7 C, in the same cell and at the same k-point. It keeps about 8 to 11 virtual natural orbitals for each occupied one, with an MP2 correction for more. The rest of the crystal stays in RPA+.", "known_error": "It wasn't checked on this sort of defect, and was no nearer than r²SCAN to other guests' measured barriers. A larger region or more virtual orbitals moved it by up to 0.03 eV in five simple closed-shell hops.", "barrier_eV": 2.07, "each_run_with_its_scf_and_rpa": ["39.0 minutes on 32 vCPUs, with 38 GiB", "38.5 minutes on 32 vCPUs, with 38 GiB"]}], "warnings_in_those_runs": {"correlation_precision": "With these settings, the correlated method runs partly below double precision."}, "structures": {"about": "r²SCAN's places in the smaller cell, in Å, of the atoms near the change, at the minimum and then at the saddle, where like atoms are paired by nearness. The saddle needn't lie beside the minimum, so the arrows needn't show a single hop, and an atom's periodic image may be nearer to the guest than the place that is shown. A star marks CCSD(T)'s region.", "unit_cell_ang": [[3.078, 0.0, 0.0], [-1.539, 2.665, 0.0], [0.0, 0.0, 10.077]], "supercell_ang": [[0.0, 0.0, 10.077], [0.0, 10.661, 0.0], [-9.233, -5.33, 0.0]], "atoms": ["Cl* 0.00 0.00 0.00 → 0.33 -0.19 -0.45", "Si* -0.57 0.33 -1.91 → -1.06 0.61 -1.56", "C* -0.58 0.33 1.54 → -0.59 0.34 1.29", "C* -0.54 2.16 -1.71 → -0.59 2.29 -1.67", "C* -2.14 -0.61 -1.71 → -2.28 -0.63 -1.67", "C* 1.13 -0.65 -1.80 → 1.45 -0.83 -1.74", "C* -0.53 0.31 -4.00 → -0.54 0.31 -3.97", "Si* 1.07 1.25 1.77 → 1.01 1.21 1.66", "Si* -0.54 -1.56 1.77 → -0.54 -1.49 1.66", "Si* 1.03 -2.38 -0.97 → 1.14 -2.50 -0.97", "Si* 2.57 0.30 -0.97 → 2.74 0.27 -0.97", "Si* -2.19 -0.65 -3.56 → -2.16 -0.63 -3.55", "Si* -0.53 2.23 -3.56 → -0.53 2.19 -3.55", "Si* 1.13 -0.65 -3.61 → 1.10 -0.63 -3.53", "C* 2.55 0.31 0.97 → 2.57 0.30 0.95", "C* 1.01 -2.36 0.97 → 1.03 -2.38 0.95", "Si* -2.07 2.96 -0.97 → -2.12 3.07 -0.93", "Si* -3.60 0.31 -0.97 → -3.71 0.30 -0.93", "C -3.60 2.08 -1.58 → -3.58 2.07 -1.58", "Si -2.15 1.24 1.68 → -2.11 1.22 1.62", "Si 1.01 2.95 -0.96 → 1.03 2.96 -0.94", "Si -2.05 -2.35 -0.96 → -2.04 -2.37 -0.94", "C 1.00 2.94 0.95 → 1.00 2.95 0.94", "C -2.05 -2.34 0.95 → -2.06 -2.34 0.94", "Si 2.56 -1.48 1.58 → 2.56 -1.48 1.57"]}, "run_times": ["r²SCAN single point, in the DFT code, 2 runs (97 atoms): 7 s each on 16 vCPUs (AMD EPYC).", "HSE06 single point, in the DFT code, 2 runs (97 atoms): 25 to 31 s each on 16 vCPUs (AMD EPYC).", "RPA+ single point on r²SCAN's orbitals, in the DFT code, 2 runs (97 atoms): 596 to 612 s each on 32 vCPUs (AMD EPYC).", "RPA+ single point on HSE06's orbitals, in the DFT code, 2 runs (97 atoms): 654 to 717 s each on 32 vCPUs (AMD EPYC).", "CCSD(T) within RPA+ single point on HSE06's orbitals, in the DFT code, 2 runs (97 atoms): 2,309 to 2,342 s each on 32 vCPUs (AMD EPYC)."]}